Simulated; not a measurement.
{"formula": "La4Zr3O12", "space_group": "P-1", "property": "large polarons", "method": {"name": "r²SCAN, by Fröhlich's model and Feynman's solution of it, from the band masses, the Born charges and the vibrations at Γ", "program": "dft", "known_error": "In our tests on six simple semiconductors and halides, the electrons' coupling lay within 20% of the value that follows from measurements in five (listed by Devreese, arXiv:cond-mat/0004497) and was half of it in CuCl (whose measured phonon we took from memory), and holes, edges of d or f bands and compounds of Pb, Bi or Po weren't tested."}, "notes": ["Masses are in electron masses, at the polar phonons' energy from each band edge, and α is the Fröhlich coupling. The model leaves out short-range forces, which can trap a carrier whatever its α.", "Here k is in the reciprocal vectors of the cell that is given.", "The remaining notes are on the crystal's structure and ground state.", "The gap in r²SCAN is typically 20 to 30% too narrow, by our tests."], "caution": "The crystal's structure or ground state is in some doubt; see the notes after the results.", "structure": {"cell": {"a": 6.545, "b": 6.63, "c": 6.856, "alpha": 99.53, "beta": 97.07, "gamma": 100.71}, "sites": [["La", "2i", 0.2941, 0.1359, 0.6011], ["La", "2i", 0.3801, 0.701, 0.871], ["Zr", "1a", 0, 0, 0], ["Zr", "2i", 0.1546, 0.5958, 0.3372], ["O", "2i", 0.006, 0.3111, 0.1427], ["O", "2i", 0.0803, 0.8875, 0.2807], ["O", "2i", 0.1611, 0.4363, 0.5769], ["O", "2i", 0.3059, 0.0599, 0.9381], ["O", "2i", 0.3943, 0.8055, 0.5568], ["O", "2i", 0.4108, 0.5848, 0.1891]], "relaxed_in": "r²SCAN", "starting_structure": "a guess, made by putting other elements into another crystal's structure, and relaxing or resizing it with learned potentials"}, "values": {"electron_frohlich_coupling": 3.85, "electron_polaron_binding_meV": 286, "electron_polaron_mass_m_e": null, "hole_frohlich_coupling": null, "hole_polaron_binding_meV": null, "hole_polaron_mass_m_e": null, "mean_longitudinal_polar_phonon_meV": 70}, "ground_state": {"method": "r²SCAN", "program": "dft", "energy_above_hull_meV_per_atom": 41, "magnetic_order": "none"}, "notes_on_the_results": {"notes": ["ε∞ is 4.36 and ε₀ is 22.5, and 1/ε∞ − 1/ε₀, as a mean over directions, is 0.185. The longitudinal polar modes that screen most lie between 56 and 83 meV.", "Electrons, at Γ: the conductivity mass is 1.9, and α uses ⟨√m⟩² = 2.2. Summed over the polar modes, α is 3.85, and with a mean phonon of 70 meV the length √(ħ/2mω) is 5.0 Å. The polaron is bound by 286 meV, and its mass is 6.8. With the band's anisotropy, the coupling adds to the polaron's mass, to first order, as α = 5.20 would in a round band. By direction and band, the masses run from about 0.91 to 25 or more, so one mass stands for them only roughly. So heavy a carrier, with so short a length, may really be a small polaron, which this model doesn't describe. Many carriers would lie further from the edge than the band was followed, so the conductivity mass and the polaron's mass are rough. The band is no ellipsoid, and by a rough estimate its warping could change the polaron's mass by over a fifth. So the polaron's mass counts as no value. Another valley at the zone-boundary point k = (0.5, −0.5, 0.5), 0.13 eV further from the gap, is left out.", "Holes, at a point near k = (−0.38, 0.24, 0.5): the conductivity mass is 5.5, and α uses ⟨√m⟩² = 4.8. Summed over the polar modes, α is 5.68, and with a mean phonon of 70 meV the length √(ħ/2mω) is 3.4 Å. The polaron is bound by 442 meV, and its mass is 42. With the band's anisotropy, the coupling adds to the polaron's mass, to first order, as α = 7.02 would in a round band. By direction and band, the masses run from about 1.8 to 12 or more, so one mass stands for them only roughly. The polaron's binding and mass are unsure, since so strongly coupled a carrier may well trap itself and hop, which a large polaron's model doesn't describe. Many carriers would lie further from the edge than the band was followed, so the conductivity mass and the polaron's mass are rough. None of these numbers for the holes counts as a value, since in r²SCAN another valley at a point near k = (0.53, −0.38, 0.12), or a flat stretch of the band, lies within 0.05 eV of their edge, and the model leaves that out.", "Each band within 0.12 eV of an edge is calculated out to 0.4 Å⁻¹ from it, and interpolated smoothly between the calculated directions. The conductivity mass is from the carriers' mean squared speed in those bands, by Boltzmann's weights. Their kT is set to two fifths of the phonons' energy, so that a parabolic band's current would be carried at that energy.", "For the coupling and the range of masses, a band is taken as a parabola in each direction, which understates α and the polaron's mass where it flattens further out. Where it doesn't reach the phonons' energy, the parabola is fitted where it comes nearest to that, and is rough. In the coupling, a split-off band counts by its Boltzmann factor at 300 K, or is left out if it's over 0.04 eV away and flat in some direction. A polaron's mass is the conductivity mass times the factor that Feynman's whole solution gives for the ellipsoid that best fits its band.", "The remaining notes are on the crystal's structure and ground state.", "Learned potentials relaxed some other structures of this formula and put them higher, and DFT didn't calculate them, so one may still be lower."]}, "run_times": {"this_property": ["r²SCAN DFPT Γ-point phonons, permittivity and Born charges with their ground state (19 atoms, 36 k-points, further k-points of its own for the field's response): 63 s on 16 vCPUs (AMD EPYC).", "r²SCAN single point with band energies, 5 runs (19 atoms, 36 k-points): from 8 s (bands at 22 k-points) to 28 s (bands at 393 k-points) on 16 vCPUs (AMD EPYC), summing to 77 s.", "r²SCAN single point with band energies, 3 runs (19 atoms, 36 k-points): from 13 s (bands at 1 k-point) to 20 s (bands at 15 k-points) on 4 vCPUs (AMD EPYC), summing to 53 s.", "Together these used 41 vCPU-minutes."]}}